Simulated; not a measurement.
{"formula": "CuIn8", "space_group": "I4/mmm", "property": "optical response and colour of a metal", "method": {"name": "r²SCAN", "program": "dft", "known_error": "In our tests on 21 metals, its reflectance near 633 nm missed the measured one by 4 percentage points in the median, but by 19 to 28 in copper, TiN and AuAl₂, and in an earlier test by 38 in VN."}, "notes": ["The spectrum is that of independent particles, without local fields or spin–orbit coupling. The free electrons' damping isn't calculated, but taken as 0.1 eV. The transitions between bands are smeared by 0.1 eV, and their lifetimes, which would smooth peaks and dips, are left out.", "A reflectance is a flat surface's at normal incidence, and the colour is that of its mirror reflection in daylight. They and ε are means over polarisations. The film is free-standing and has that mean ε, and the sunlight is AM1.5G. The sphere is far smaller than the wavelength, and a value for a range is a mean over photon energy.", "The lowest plasmon is taken as the first energy at which ε₁ rises through zero with an ε₂ under 2, or under 5 if that zero is sharp. The strongest peak of energy loss can lie far higher. Over 8 eV ε₁ often grazes zero, so the plasmon can be many eV wide, and another zero could have counted. Its energy hasn't been tested against measurement."], "structure": {"cell": {"a": 9.79, "c": 4.531}, "sites": [["Cu", "2a", 0, 0, 0], ["In", "8h", 0.3427, 0.3427, 0], ["In", "8i", 0.3229, 0, 0]], "relaxed_in": "r²SCAN", "starting_structure": "a calculated one from the Alexandria database"}, "values": {"unscreened_plasma_energy_of_free_electrons_eV": 8.49, "least_unscreened_plasma_energy_over_polarisations_eV": 8.41, "polarisation_of_plasmon_and_onset": "none, as they are those of the mean ε", "lowest_plasmon_eV": 11.24, "interband_onset_eV": null, "reflectance_percent": {"450 nm": 89, "550 nm": 90, "633 nm": 90, "650 nm": 90}, "permittivity_at_633_nm": {"ε1": -42, "ε2": 15}, "interband_ε2": {"0.5 eV": 220, "0.75 eV": 95, "1 eV": 59, "1.25 eV": 45, "1.5 eV": 32, "2 eV": 13, "3 eV": 5.0, "5 eV": 1.2}, "plasmonic_quality_−ε1/ε2_at_633_nm": 2.8, "colour_CIELAB": {"L*": 96, "a*": 0, "b*": 1, "C*": 1}, "sunlight_absorbed_by_an_opaque_piece_percent": 10, "daylight_through_a_10_nm_film_percent": 15, "width_of_hyperbolic_range_eV": 0.0, "absorption_of_a_small_sphere_in_water_um2_per_um3": {"400 to 700 nm": 3.9, "700 to 1350 nm": 0.92}, "mean_interband_ε2_from_800_to_2500_nm": 76}, "ground_state": {"method": "r²SCAN", "program": "dft", "energy_above_hull_meV_per_atom": 123, "magnetic_order": "none"}, "notes_on_the_results": {"notes": ["The free electrons' plasma energy is 8.49 eV (8.4 across c and 8.7 along c). With the transitions between bands, the lowest plasmon lies at 11.24 eV, where the mean ε₁ rises through zero and ε₂, with the free electrons' part, is 0.11.", "The mean ε₂ of the transitions between bands is already over 1 at 0.3 eV, the lowest energy that is looked at, so no onset is given. A clear window, in which it stays under 1 just above the plasmon, is looked for only where the plasmon lies under 5 eV.", "The absorption of a small sphere of it in water has no strong, clear peak between 0.5 and 5 eV, but rises to 84 μm² per μm³ by 5 eV. The sphere's plasmon needs ε₁ near −3.5 and a small ε₂."]}, "run_times": {"this_property": ["r²SCAN single point with independent-particle optics (9 atoms, 320 k-points, 80-point k-mesh for the optics, 124 bands, k·p interpolation between the k-points): 82 s on 4 vCPUs (AMD EPYC)."]}}